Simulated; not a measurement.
{"formula": "SrAl2O4", "space_group": "P2_1", "property": "the gap in a hybrid whose share of exact exchange follows the crystal's screening", "method": {"name": "a dielectric-dependent hybrid, starting from the crystal as relaxed in r²SCAN", "program": "dft", "run_in": "DD-r²SCANH with spin–orbit coupling", "in_general": "DD-r²SCANH is r²SCAN with a share 1/ε∞ of exact exchange at every range. Elements beyond Ni bring spin–orbit coupling, except beside some lanthanides. Zero-point motion, narrowing wide gaps by up to 1 eV, is omitted. Allowing for both, over 39 solids (Riemelmoser et al., 2026, Nat. Commun. 17, 8323) its mean error was 0.1 eV for gaps under 4.5 eV and 0.4 above. HSE06 rivals it only below 2 eV. The DFT code gives the permittivity and the levels, and our own scripts find the band edges among them.", "caveats": ["This hybrid has no fitted number, but its authors chose r²SCAN as its base by agreement with measured band gaps, and this crystal may have been among those compared."]}, "notes": ["The DFT code calculated the crystal as relaxed in r²SCAN, with no atom moved, in the dielectric-dependent hybrid DD-r²SCANH, which here is r²SCAN with 36.3% exact exchange at every range."], "structure": {"cell": {"a": 5.164, "b": 8.808, "c": 8.445, "beta": 93.5}, "sites": [["Sr", "2a", 0.199, 0, 0.0303], ["Sr", "2a", 0.2516, 0.9929, 0.4898], ["Al", "2a", 0.2, 0.323, 0.32], ["Al", "2a", 0.2222, 0.3247, 0.7082], ["Al", "2a", 0.2713, 0.6547, 0.2], ["Al", "2a", 0.2883, 0.662, 0.8099], ["O", "2a", 0.0623, 0.1985, 0.8287], ["O", "2a", 0.0979, 0.8276, 0.7941], ["O", "2a", 0.1016, 0.5093, 0.7322], ["O", "2a", 0.1181, 0.275, 0.5131], ["O", "2a", 0.3439, 0.5027, 0.3282], ["O", "2a", 0.3541, 0.6064, 0.0082], ["O", "2a", 0.4083, 0.1769, 0.2687], ["O", "2a", 0.4369, 0.8218, 0.2639]], "relaxed_in": "r²SCAN", "starting_structure": "a measured one from the Crystallography Open Database"}, "values": {"band_gap_by_DD-r²SCANH_in_eV": 8.01, "excess_of_the_least_direct_gap_over_the_band_gap_by_DD-r²SCANH_in_eV": 0.09, "electronic_permittivity_by_r²SCAN": 2.75}, "notes_on_the_results": {"notes": ["That share is the inverse of the electronic permittivity, which by perturbation theory in r²SCAN is 2.75, the mean of the principal values 2.74, 2.76 and 2.77.", "Band gap in DD-r²SCANH, with spin–orbit coupling: 8.01 eV, indirect, from the zone-boundary point k = (0.5, 0, 0) to Γ. The least direct gap is 8.11 eV, at Γ. Without the coupling the band gap is the same. The change that the coupling makes was found on a coarser k-mesh. Here k is in the reciprocal axes of the conventional cell."]}, "run_times": {"this_calculation": ["r²SCAN DFPT permittivity and Born charges with their ground state (28 atoms, 24 k-points, further k-points of its own for the field's response): 24 s on 16 vCPUs (AMD EPYC).", "r²SCAN-based global hybrid single point with band energies, 2 runs (28 atoms): 1.7 min (12 k-points, bands at 6 k-points) and 2.9 min (16 k-points, bands at 4 k-points) on 16 vCPUs (AMD EPYC).", "r²SCAN+SOC single point with band energies (28 atoms, 16 k-points, with a search for the band edges over many further k-points): 51 s on 16 vCPUs (Intel Xeon).", "r²SCAN-based global hybrid+SOC single point with band energies (28 atoms, 12 k-points, bands at 1 k-point): 3.9 min on 32 vCPUs (AMD EPYC).", "Together these used 3.6 vCPU-hours."]}}